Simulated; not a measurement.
{"formula": "Ac2Fe2Ge2N", "space_group": "C2/m", "property": "Bader charges", "method": {"name": "r²SCAN, with Bader's analysis of the density", "program": "our DFT code", "known_error": "In our tests on over 100 crystals, our DFT code's and VASP's mean charges of an element differed by 0.01 e in the median, and by about 0.3 e at most, in perchlorates, where our DFT code's match a calculation with all the electrons."}, "notes": ["A Bader charge is not an oxidation state: in a salt it's usually smaller, and in an alloy it also counts how the atoms share the space.", "Our own script averages the atoms' charges, and gives any maximum of the density on a bond between two like atoms of a non-metal or metalloid to those atoms.", "Electrons between the atoms, as in an electride, count as an atom's unless the density has a maximum there.", "The values leave out spin–orbit coupling.", "The remaining notes are on the crystal's structure and ground state.", "r²SCAN can give a metal moments that are too large, or that the real one lacks, and can choose the wrong order."], "caution": "The crystal's structure or ground state is in some doubt; see the notes after the results.", "structure": {"cell": {"a": 11.602, "b": 4.122, "c": 7.397, "beta": 125.04}, "sites": [["Ac", "4i", 0.4487, 0, 0.7057], ["Fe", "4i", 0.1828, 0, 0.0723], ["Ge", "4i", 0.1866, 0, 0.7381], ["N", "2a", 0, 0, 0]], "relaxed_in": "r²SCAN", "starting_structure": "a calculated one from the Alexandria database"}, "values": {"mean_charges_e": {"Ac": 1.71, "Fe": 0.38, "Ge": -1.27, "N": -1.64}, "mean_basin_volumes_Å3": {"Ac": 25.2, "Fe": 13.9, "Ge": 26.4, "N": 13.9}}, "ground_state": {"method": "r²SCAN", "program": "our DFT code", "energy_above_hull_meV_per_atom": 0, "magnetic_order": "antiferromagnetic"}, "notes_on_the_results": {"notes": ["The remaining notes are on the crystal's structure and ground state.", "In its magnetic order, a distortion strains the crystal by up to 0.5% and shifts atoms by up to 0.02 Å, which is averaged out in the structure that is given."]}, "run_times": {"this_property": ["Our DFT code, r²SCAN single point with Bader charges (14 atoms, 432 k-points, spin-polarised): 2.6 min on 16 vCPUs (Intel Xeon)."]}}